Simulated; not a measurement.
{"formula": "Zr2Pd2GaBi", "space_group": "I-42d", "property": "band gap under pressure", "method": {"name": "r²SCAN, from cells of slightly less and more volume with the shape and atoms relaxed, at 0 K", "program": "dft", "known_error": "In our tests of r²SCAN on nine mostly stiff crystals without moments, the gap's dE/d ln V was on average 1.0 eV from the measured one and its dE/dP 7 meV per GPa, though a soft crystal's error per GPa can be many times that."}, "notes": ["The slopes leave out spin–orbit coupling, which can change them.", "The remaining notes are on the crystal's structure and ground state.", "Without spin–orbit coupling, the gap in r²SCAN of a compound of Pb, Bi or Po can be far wider than the real one, as it is in PbTe and Bi₂Te₃."], "caution": "Some of these results are doubtful; see the notes after them.", "structure": {"cell": {"a": 6.333, "c": 12.608}, "sites": [["Zr", "8c", 0, 0, 0.2434], ["Pd", "8d", 0.2371, 0.25, 0.125], ["Ga", "4a", 0, 0, 0], ["Bi", "4b", 0, 0, 0.5]], "relaxed_in": "r²SCAN", "starting_structure": "a calculated one from the Open Quantum Materials Database"}, "values": {"gap_slope_with_pressure_meV_per_GPa": 6.5, "gap_slope_with_log_volume_eV": -0.79, "least_direct_gap_slope_with_log_volume_eV": -0.79, "hydrostatic_bulk_modulus_GPa": 122}, "ground_state": {"method": "r²SCAN", "program": "dft", "energy_above_hull_meV_per_atom": 0, "band_gap_eV": 0.56, "band_gap_with_spin_orbit_eV": 0.53, "magnetic_order": "none"}, "notes_on_the_results": {"notes": ["With 2% less and more volume (steps of 0.02 in ln V), and the shape and atoms relaxed, the pressure changes by +2.55 and −2.32 GPa, which is a bulk modulus of 122 GPa. Each 1% of volume changes a by 0.33% and c by 0.34%.", "The r²SCAN gap changes by +16 meV when squeezed and by −16 meV when stretched, so dE/d ln V is −0.79 eV and dE/dP is 6.5 meV per GPa.", "The gap stays direct, so the least direct gap has nearly the same slope.", "A slope of under 1 eV in the volume is within the method's error, so even its sign is unsure."]}, "run_times": {"this_property": ["r²SCAN relaxation in a fixed cell, 5 runs (12 atoms, 147 k-points): from 9 s (2 steps) to 21 s (4 steps) on 16 vCPUs (AMD EPYC), summing to 77 s.", "r²SCAN single point with band energies, 3 runs (12 atoms, 5×5×5 k-mesh, bands at 31 k-points): 31 to 36 s each on 4 vCPUs (AMD EPYC), summing to 1.7 min.", "Together these used 27 vCPU-minutes."]}}